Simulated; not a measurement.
{"formula": "BaAgScSeS2", "space_group": "Cmcm", "property": "electric field gradients and quadrupole couplings", "method": {"name": "r²SCAN", "program": "dft", "known_error": "In our tests on 74 crystals, 83 quadrupole couplings of various elements lay typically 10% from the measured ones, and within 25% four times in five, though small ones can be far off."}, "notes": ["The gradients are for atoms at rest. Vzz is the tensor's principal value of largest size. A coupling is the size of eQVzz/h, for the isotope's tabulated quadrupole moment Q (Stone, IAEA, INDC(NDS)-0833, 2021).", "The remaining notes are on the crystal's structure and ground state.", "r²SCAN puts Cu's and Ag's filled d levels too high, so such a compound's gap is typically 0.6 to 1.1 eV too narrow, and can close."], "caution": "Some of these results are doubtful; see the notes after them.", "structure": {"cell": {"a": 4.047, "b": 13.87, "c": 10.27}, "sites": [["Ag", "4c", 0, 0.463, 0.25], ["Ba", "4c", 0, 0.7563, 0.25], ["Sc", "4a", 0, 0, 0], ["Se", "4c", 0, 0.0794, 0.25], ["S", "8f", 0, 0.3743, 0.0427]], "relaxed_in": "r²SCAN", "starting_structure": "a calculated one from the Open Quantum Materials Database"}, "values": {"sites": {"Ag": {"Vzz_1e21_V_per_m2": -4.38, "asymmetry": 0.89}, "Ba": {"Vzz_1e21_V_per_m2": -3.24, "asymmetry": 0.52, "isotope": "137Ba", "quadrupole_coupling_size_MHz": 18.5, "highest_NQR_line_MHz": 9.65}, "Sc": {"Vzz_1e21_V_per_m2": 1.68, "asymmetry": 0.24, "Vzz_axis": "at 65° to its shortest bond (to S)", "isotope": "45Sc", "quadrupole_coupling_size_MHz": 8.96, "highest_NQR_line_MHz": 1.91}, "Se": {"Vzz_1e21_V_per_m2": 4.66, "asymmetry": 0.45}, "S": {"Vzz_1e21_V_per_m2": 3.73, "asymmetry": 0.67, "isotope": "33S", "quadrupole_coupling_size_MHz": 6.26, "highest_NQR_line_MHz": 3.36}}}, "ground_state": {"method": "r²SCAN", "program": "dft", "energy_above_hull_meV_per_atom": 94, "magnetic_order": "none"}, "notes_on_the_results": {"notes": ["Where the asymmetry is near 1, Vzz's sign and axis say little."]}, "run_times": {"this_property": ["r²SCAN single point with electric field gradients (12 atoms, 144 k-points): 24 s on 4 vCPUs (AMD EPYC)."]}}